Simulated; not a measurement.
{"material": "amorphous Ga₀.₇Y₀.₃O₁.₅ on GaN", "family": "amorphous insulators on GaN and silicon carbide", "design": {"channel": "GaN", "host": "Ga", "guest": "Y", "share": 0.3, "nitrogen": 0}, "what": "one cell of amorphous Ga₀.₇Y₀.₃O₁.₅", "formula": "Ga32Y14O69", "method": "Quenched from the melt with the learned potential PET-MAD, which also gave the vibrations, and relaxed with its cell in r²SCAN (our DFT code). The gap with vibrations is from one snapshot, so its difference from the gap at rest is noisy. A gap is at Γ. It passes over one filled level for every 20 anions, and up to as many empty ones that are spread over fewer than ten atoms. The optical permittivity is from r²SCAN in VASP.", "check_against_measurements": {"summary": "Barriers for holes were compared with 18 photoemission values from three groups, mostly of simple oxides on GaN. A change of insulator within one group's values was 0.63 eV off, against 1.03 eV for predicting no change, but among the metal oxides alone it was hardly better than predicting no change. Barriers for electrons failed the same check (1.6 eV off, no better than no change), and oxynitrides, the interface's own dipole and the other properties are unchecked.", "properties": {"barrier for holes": {"bar": "missed, with an error in a change of 0.63 eV, where 0.5 was allowed and predicting no change gives 1.03", "least_change_taken_as_resolved": "0.65 eV"}}, "failed": {"barrier for electrons": "an error in a change of 1.63 eV, against a bar of 0.50 and 1.60 for predicting no change"}}, "known_limit": "Against 12 measured cases on GaN and SiC, ten of this method's conduction edges were within about 0.8 eV, as often high as low. MgO's was about 3 eV too low, and that of an oxide of Al and Ti 1.5 eV too high. So a change in the barrier for electrons between insulators was no better than predicting none.", "caveats": ["By our own rule, a cell is partly crystallised if its cations' strongest Bragg peak is over half a perfect crystal's. Glassy ones have 0.15 to 0.4 of it, and some lie between.", "The hybrid's gaps of these glasses can miss those of real films by about 2 eV either way. Silica's is 9.9 eV against a measured 8.9 (Afanas'ev and Stesmans, 2000), and MgO's barriers on GaN are 2.3 eV for holes and 0.1 for electrons, against a measured 1.2 and 2.8 (Supardan and colleagues, 2019)."], "quench_ps": 14.4, "partly_crystallised": false, "density_g_cm3": 5.039, "optical_permittivity_zz": 3.502, "gap_ev": {"r2scan": 3.243, "hse06": 4.322, "dielectric_dependent_pbe0": 5.401, "dielectric_dependent_pbe0_with_vibrations": 5.204}, "cations": {"Ga": {"anions_around": 4.344, "median_bond_angstrom": 1.875}, "Y": {"anions_around": 6.929, "median_bond_angstrom": 2.35}}, "largest_force_left_ev_angstrom": 0.036, "structure_from_learned_potential": {"lattice_angstrom": [[11.489, 0.0, 0.0], [0.0, 11.489, 0.0], [0.0, 0.0, 11.489]], "sites_fractional": [["O", 0.9908, 0.0353, 0.0133], ["O", 0.9506, 0.7314, 0.156], ["O", 0.3537, 0.1015, 0.5892], ["O", 0.3725, 0.0513, 0.2393], ["Ga", 0.085, 0.1665, 0.0415], ["Ga", 0.6546, 0.5072, 0.8258], ["Ga", 0.1121, 0.628, 0.8758], ["Ga", 0.3813, 0.8977, 0.9533], ["O", 0.0616, 0.9724, 0.2604], ["Y", 0.5754, 0.5139, 0.087], ["O", 0.9442, 0.9723, 0.5128], ["Ga", 0.648, 0.8352, 0.9959], ["Y", 0.4217, 0.499, 0.3608], ["O", 0.2413, 0.869, 0.5101], ["Ga", 0.4709, 0.4887, 0.6254], ["Y", 0.5565, 0.0095, 0.1976], ["Ga", 0.8458, 0.6384, 0.0809], ["O", 0.7571, 0.5957, 0.7386], ["O", 0.1395, 0.5714, 0.0273], ["Ga", 0.0305, 0.446, 0.0903], ["O", 0.7952, 0.914, 0.9792], ["Ga", 0.2231, 0.0175, 0.5526], ["O", 0.6665, 0.3925, 0.9426], ["Ga", 0.823, 0.4543, 0.2694], ["O", 0.1826, 0.1428, 0.1579], ["O", 0.3732, 0.7391, 0.966], ["Ga", 0.8185, 0.3442, 0.9793], ["Y", 0.9106, 0.3149, 0.5207], ["O", 0.1757, 0.7659, 0.8258], ["O", 0.4875, 0.3518, 0.4973], ["O", 0.3205, 0.4547, 0.5806], ["O", 0.7377, 0.6938, 0.9818], ["O", 0.5185, 0.9313, 0.0251], ["Ga", 0.798, 0.8896, 0.4765], ["O", 0.9567, 0.6628, 0.8456], ["O", 0.765, 0.3478, 0.1539], ["O", 0.8646, 0.8455, 0.3385], ["O", 0.8993, 0.6144, 0.4189], ["O", 0.7605, 0.4205, 0.4169], ["Ga", 0.2144, 0.4815, 0.7017], ["Ga", 0.2427, 0.7621, 0.3889], ["Ga", 0.0244, 0.0574, 0.3895], ["O", 0.6576, 0.7445, 0.4173], ["Y", 0.2893, 0.7648, 0.6638], ["O", 0.5341, 0.1787, 0.1203], ["O", 0.4882, 0.8427, 0.6044], ["O", 0.9818, 0.4625, 0.2448], ["O", 0.7565, 0.0626, 0.201], ["Ga", 0.1598, 0.4339, 0.3039], ["O", 0.631, 0.8275, 0.8286], ["Ga", 0.9802, 0.0352, 0.6535], ["Ga", 0.644, 0.7147, 0.261], ["Y", 0.35, 0.2372, 0.1754], ["O", 0.2636, 0.8289, 0.2465], ["O", 0.8578, 0.3798, 0.8152], ["O", 0.2447, 0.9406, 0.0308], ["O", 0.1538, 0.616, 0.6254], ["O", 0.155, 0.1521, 0.8879], ["Ga", 0.9632, 0.7212, 0.3185], ["Ga", 0.0477, 0.5713, 0.5069], ["O", 0.4181, 0.63, 0.7058], ["Y", 0.2914, 0.275, 0.5193], ["O", 0.5606, 0.5707, 0.517], ["Ga", 0.9116, 0.5241, 0.7677], ["O", 0.7423, 0.5876, 0.2067], ["O", 0.521, 0.3929, 0.2275], ["O", 0.2964, 0.3378, 0.3395], ["O", 0.097, 0.6972, 0.4026], ["Y", 0.8159, 0.7826, 0.8131], ["O", 0.8934, 0.4981, 0.0213], ["O", 0.2138, 0.3089, 0.7191], ["O", 0.5956, 0.0487, 0.7093], ["Ga", 0.8569, 0.0469, 0.9181], ["Ga", 0.6374, 0.3124, 0.4746], ["O", 0.1724, 0.3833, 0.1443], ["O", 0.6926, 0.0001, 0.4415], ["Ga", 0.2269, 0.9841, 0.1953], ["O", 0.9916, 0.2967, 0.0081], ["O", 0.672, 0.8383, 0.1669], ["O", 0.5716, 0.4147, 0.7235], ["O", 0.5023, 0.6452, 0.2271], ["Ga", 0.4083, 0.6198, 0.8664], ["Ga", 0.5152, 0.7302, 0.4969], ["Y", 0.6453, 0.2376, 0.7693], ["Ga", 0.6292, 0.2748, 0.1985], ["Ga", 0.6173, 0.8917, 0.683], ["Ga", 0.2608, 0.4495, 0.0098], ["O", 0.3129, 0.3009, 0.9861], ["O", 0.7573, 0.8203, 0.6196], ["O", 0.1502, 0.1273, 0.4624], ["Y", 0.133, 0.9499, 0.8711], ["Ga", 0.2955, 0.2377, 0.8435], ["O", 0.7855, 0.1845, 0.9039], ["O", 0.3883, 0.5216, 0.0652], ["Ga", 0.4345, 0.0552, 0.7195], ["O", 0.9095, 0.1748, 0.3834], ["O", 0.7307, 0.2672, 0.5945], ["O", 0.5528, 0.5893, 0.9122], ["O", 0.6434, 0.2141, 0.3479], ["O", 0.2543, 0.5656, 0.2854], ["Ga", 0.7656, 0.1085, 0.3536], ["Y", 0.0319, 0.2885, 0.806], ["O", 0.1338, 0.9957, 0.6847], ["O", 0.348, 0.9413, 0.7991], ["O", 0.3705, 0.6842, 0.4505], ["Y", 0.7548, 0.5949, 0.5358], ["O", 0.2806, 0.5189, 0.8521], ["O", 0.0738, 0.4775, 0.8009], ["Y", 0.8837, 0.927, 0.1619], ["Y", 0.3086, 0.6779, 0.1394], ["O", 0.9679, 0.194, 0.6567], ["O", 0.9231, 0.9655, 0.7894], ["O", 0.0904, 0.4185, 0.454], ["O", 0.9249, 0.4987, 0.6058], ["O", 0.441, 0.1933, 0.8015]]}, "structure_after_r2scan": {"lattice_angstrom": [[11.322, -0.118, 0.138], [-0.118, 11.636, -0.028], [0.138, -0.028, 11.458]], "sites_fractional": [["O", 0.9898, 0.0382, 0.0134], ["O", 0.9507, 0.7317, 0.1511], ["O", 0.3614, 0.0989, 0.5854], ["O", 0.3704, 0.051, 0.2371], ["Ga", 0.084, 0.1699, 0.043], ["Ga", 0.6553, 0.5035, 0.8249], ["Ga", 0.1121, 0.6287, 0.8783], ["Ga", 0.3806, 0.8953, 0.9523], ["O", 0.0599, 0.975, 0.2591], ["Y", 0.5741, 0.5048, 0.0898], ["O", 0.9517, 0.9757, 0.5136], ["Ga", 0.647, 0.8345, 0.9942], ["Y", 0.4139, 0.4983, 0.3654], ["O", 0.235, 0.8658, 0.5174], ["Ga", 0.4725, 0.4873, 0.6267], ["Y", 0.5553, 0.0122, 0.1917], ["Ga", 0.846, 0.6384, 0.0727], ["O", 0.7563, 0.595, 0.7354], ["O", 0.1388, 0.5682, 0.0272], ["Ga", 0.0307, 0.4443, 0.089], ["O", 0.7939, 0.9167, 0.9802], ["Ga", 0.2272, 0.0157, 0.5512], ["O", 0.6652, 0.3888, 0.9411], ["Ga", 0.8227, 0.4712, 0.2778], ["O", 0.1829, 0.1428, 0.1557], ["O", 0.3764, 0.7386, 0.9692], ["Ga", 0.8179, 0.3467, 0.9807], ["Y", 0.9076, 0.3189, 0.5193], ["O", 0.1757, 0.7683, 0.8304], ["O", 0.4848, 0.3485, 0.4982], ["O", 0.3209, 0.4563, 0.5763], ["O", 0.7427, 0.6997, 0.9759], ["O", 0.5192, 0.9344, 0.0201], ["Ga", 0.8055, 0.8934, 0.4789], ["O", 0.9568, 0.6614, 0.8442], ["O", 0.7621, 0.358, 0.1575], ["O", 0.8672, 0.8432, 0.3399], ["O", 0.8675, 0.6014, 0.3792], ["O", 0.755, 0.416, 0.4221], ["Ga", 0.2216, 0.4813, 0.7058], ["Ga", 0.2339, 0.7628, 0.3944], ["Ga", 0.028, 0.0625, 0.3882], ["O", 0.6533, 0.7472, 0.4132], ["Y", 0.2956, 0.7663, 0.6683], ["O", 0.5393, 0.181, 0.121], ["O", 0.4889, 0.841, 0.6043], ["O", 0.9849, 0.4507, 0.2449], ["O", 0.7589, 0.0568, 0.208], ["Ga", 0.1533, 0.4278, 0.3016], ["O", 0.6308, 0.8237, 0.8265], ["Ga", 0.9828, 0.0428, 0.6538], ["Ga", 0.6408, 0.7127, 0.2579], ["Y", 0.3511, 0.239, 0.175], ["O", 0.2546, 0.8268, 0.2502], ["O", 0.8575, 0.3824, 0.8081], ["O", 0.2429, 0.9399, 0.0304], ["O", 0.1658, 0.6172, 0.6317], ["O", 0.156, 0.1561, 0.8891], ["Ga", 0.9572, 0.7159, 0.3136], ["Ga", 0.0665, 0.5672, 0.5156], ["O", 0.4233, 0.6297, 0.7073], ["Y", 0.2952, 0.2717, 0.5209], ["O", 0.557, 0.5715, 0.5136], ["Ga", 0.9121, 0.5271, 0.7615], ["O", 0.7331, 0.5885, 0.194], ["O", 0.5134, 0.3878, 0.232], ["O", 0.2896, 0.3363, 0.3407], ["O", 0.0818, 0.6947, 0.414], ["Y", 0.8191, 0.7826, 0.81], ["O", 0.8948, 0.4979, 0.0193], ["O", 0.2202, 0.3103, 0.7212], ["O", 0.6011, 0.0442, 0.7129], ["Ga", 0.8554, 0.049, 0.9193], ["Ga", 0.6355, 0.3085, 0.4775], ["O", 0.1742, 0.3791, 0.1394], ["O", 0.6993, 0.0022, 0.4562], ["Ga", 0.2241, 0.9838, 0.1941], ["O", 0.9901, 0.2979, 0.007], ["O", 0.6638, 0.8371, 0.1649], ["O", 0.5698, 0.4123, 0.7236], ["O", 0.4964, 0.64, 0.2321], ["Ga", 0.4144, 0.622, 0.8682], ["Ga", 0.5111, 0.7292, 0.4947], ["Y", 0.6476, 0.2373, 0.7726], ["Ga", 0.6295, 0.2774, 0.2062], ["Ga", 0.6202, 0.8901, 0.6821], ["Ga", 0.2641, 0.4478, 0.009], ["O", 0.3258, 0.3041, 0.9839], ["O", 0.761, 0.8145, 0.6164], ["O", 0.1593, 0.1241, 0.4593], ["Y", 0.1339, 0.9535, 0.871], ["Ga", 0.2995, 0.2384, 0.844], ["O", 0.7909, 0.1873, 0.9033], ["O", 0.3869, 0.522, 0.0714], ["Ga", 0.4383, 0.0537, 0.7166], ["O", 0.9125, 0.177, 0.3861], ["O", 0.7279, 0.2625, 0.5963], ["O", 0.5555, 0.5839, 0.9169], ["O", 0.6412, 0.2086, 0.3512], ["O", 0.245, 0.5636, 0.2911], ["Ga", 0.7655, 0.1078, 0.3589], ["Y", 0.0314, 0.2891, 0.8053], ["O", 0.1367, 0.0067, 0.6874], ["O", 0.3481, 0.9407, 0.7987], ["O", 0.363, 0.686, 0.4522], ["Y", 0.7512, 0.6031, 0.5304], ["O", 0.285, 0.519, 0.8544], ["O", 0.0742, 0.4777, 0.7959], ["Y", 0.884, 0.9252, 0.1618], ["Y", 0.3101, 0.675, 0.146], ["O", 0.9705, 0.1999, 0.6528], ["O", 0.9209, 0.9701, 0.7877], ["O", 0.0881, 0.417, 0.4584], ["O", 0.9257, 0.5193, 0.5957], ["O", 0.4445, 0.1906, 0.7982]]}, "run_times": ["r²SCAN and HSE06 on the channel's crystal in our DFT code (4 atoms): 11 s on 16 vCPUs (Intel Xeon).", "melt, quench and vibrations of the glass with PET-MAD, 6 runs (115 atoms): 2,493 to 2,581 s each on 4 vCPUs (AMD EPYC).", "r²SCAN relaxation of the glass in our DFT code, 6 runs (115 atoms): 159 to 598 s each on 16 vCPUs (AMD EPYC, Intel Xeon).", "levels of the glass in our DFT code, once with HSE06 and twice with dielectric-dependent PBE0, 6 runs (115 atoms): 374 to 650 s each on 16 vCPUs (AMD EPYC).", "melt and quench of the insulator on the channel with PET-MAD, 10 runs (302 atoms): 751 to 1,780 s each on 16 vCPUs (AMD EPYC, Intel Xeon).", "r²SCAN relaxation of the stack in our DFT code, 10 runs (392 atoms): 358 to 1,134 s each on 16 vCPUs (AMD EPYC, Intel Xeon)."]}